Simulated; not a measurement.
{"pair": "B–I", "atomic_numbers": [5, 53], "series": ["Short-range repulsion between B and another atom", "Short-range repulsion between I and another atom"], "about": "The energy of two neutral atoms as they're pushed together, over that of the separate atoms in the same method. It sets how an ion scatters and slows in plasma etching, sputtering and implantation. Each value is that of the lowest electronic state found with the nuclei at rest. A real collision can be too fast to stay in that state, and can eject electrons, and in a solid the neighbours change the last few eV.", "method": "All-electron calculations in PySCF, spin-unrestricted, with scalar relativity (spin-free X2C), Gaussian nuclei, density fitting and no spin–orbit coupling. The basis is Dyall's uncontracted all-electron triple-zeta one, to which we added even-tempered diffuse functions, and d and f functions in its gaps. It has no counterpoise correction. Of the functionals, r²SCAN is the main one, and only ωB97M-V has a term for dispersion.", "search": "At each distance r²SCAN searched the spins and the numbers of filled σ, π, δ and φ orbitals, in the like double-zeta basis, with real orbitals and the symmetry C2v. It moved one electron at a time, tried the neighbouring distances' configurations and orbitals, and tried opposite spins on the two atoms. The other methods ranked up to twelve of its configurations within 2 eV of its lowest, in that basis. Its own lowest few and each of theirs were then run in the triple-zeta basis, where each method gives its lowest. They all start from r²SCAN's orbitals, so they can miss a state that it puts higher or lacks, as where Hartree–Fock would part the two spins further, or slide into another of the same symmetry. No solution's stability was tested, so one may be a saddle point, and too high. For each free atom, up to eight within 2 eV were run in every method. A d-block atom was also run from every high-spin filling of its s and d orbitals, and of their hybrids. Under about 100 eV, Hartree–Fock then made a like search of its own for the pair, and gives the lower of its two results. MP2 and CCSD(T) weren't run on that search's states.", "correlated_methods": "CCSD(T) is unrestricted MP2 in the triple-zeta basis, plus the difference between CCSD(T) and MP2 in the double-zeta one, without its highest empty orbitals. For the pair it's the lowest over the configurations that are lowest in r²SCAN, ωB97M-V or MP2. A run with an amplitude over 0.6 has broken down, and isn't counted, for the pair or for an atom. CCSD(T) also needs the same Hartree–Fock determinant in both bases. So under 100 eV it isn't given where a jump in the difference between their MP2 correlation energies suggests otherwise, as at about 0.2% of points. MP2 and CCSD(T) correlate the outer 30 of the 58 electrons, and are given only at distances where a gap still lies between those and the rest. In MP2 tests of four heavy pairs that freeze shallow shells, that raised the repulsion by up to 4% at 20 to 110 eV, and by up to 16% at a few eV.", "formulas": "ZBL, Kr–C and Molière aren't calculations of this pair. They're the general screened Coulomb formulas that simulators of sputtering and implantation use, with the last two on Firsov's screening length, as in SDTrimSP's manual (Mutzke et al., report IPP 2019-02).", "numerical_checks": "A sample of 89 pairs was searched again, about twice as widely. Atoms with open d shells are the hardest to search, and there is one such atom in 39 of those pairs, and two in 14. Of the sample's 1845 distances, the second search was over 0.05 eV lower at 5 (at worst by 0.08 eV, for Mg–La at 2.2 Å, or 4% of its energy of 2.11 eV), and the first at 4 (at worst by 0.12 eV, for Br–Zr at 2 Å, or 7.1% of its energy of -1.67 eV). At 24 test geometries of 12 pairs, a much finer grid, exact integrals on the same density, and dropping fewer nearly dependent functions each moved r²SCAN's repulsion by at most 0.004 eV, and at most 0.7%.", "lab_check": "This sort of pair hasn't been checked against measurements, which we have only for pairs of noble gases. Pairs of noble gases missed our check against 26 curves of 14 pairs, which were fitted to the scattering of fast beams between 1954 and 1974, and mostly come from one review (Leonas, Sov. Phys. Usp. 15, 266 (1973)). At the middles of those curves, from 0.4 to 78 eV, r²SCAN's closest approach is off by a mean 5.4% (the mark was 5%, the signed mean is +3.7% and the worst 13%), CCSD(T)'s by 5.4% and the ZBL formula's by 9.7%. In its changes between pairs, of a mean 0.61 Å, r²SCAN is off by 21% (the mark was a third), with the right sign in 219 of the 222 over 0.1 Å.", "doubts": ["Some of these results are doubtful; see the notes after them."], "free_atoms_in_r²SCAN": {"B": {"spin": 1, "highest_filled_level_eV": -4.58}, "I": {"spin": 1, "highest_filled_level_eV": -7.0}}, "energies_eV": [{"distance_Å": 0.15, "r²SCAN": 8751.3, "LDA": 8741.5, "PBE0": 8750.1, "ωB97M-V": 8752.4, "Hartree–Fock": 8760.8, "MP2": 8754.4, "CCSD(T)": 8755.3, "ZBL": 8876.4, "Kr–C": 8623.3, "Molière": 8276.9}, {"distance_Å": 0.2, "r²SCAN": 5127.8, "LDA": 5118.8, "PBE0": 5127.1, "ωB97M-V": 5129.1, "Hartree–Fock": 5139.1, "MP2": 5131.7, "CCSD(T)": 5132.9, "ZBL": 5107.5, "Kr–C": 4967.1, "Molière": 4808.9}, {"distance_Å": 0.25, "r²SCAN": 3207.5, "LDA": 3199.9, "PBE0": 3207.0, "ωB97M-V": 3208.5, "Hartree–Fock": 3216.8, "MP2": 3209.9, "CCSD(T)": 3210.9, "ZBL": 3191.3, "Kr–C": 3121.3, "Molière": 3076.6}, {"distance_Å": 0.3, "r²SCAN": 2115.0, "LDA": 2108.2, "PBE0": 2114.7, "ωB97M-V": 2116.0, "Hartree–Fock": 2123.4, "MP2": 2116.5, "CCSD(T)": 2117.6, "ZBL": 2107.6, "Kr–C": 2074.9, "Molière": 2100.8}, {"distance_Å": 0.35, "r²SCAN": 1469.3, "LDA": 1462.8, "PBE0": 1469.1, "ωB97M-V": 1470.3, "Hartree–Fock": 1476.9, "MP2": 1470.5, "CCSD(T)": 1471.6, "ZBL": 1450.1, "Kr–C": 1435.2, "Molière": 1501.8}, {"distance_Å": 0.4, "r²SCAN": 1066.0, "LDA": 1060.1, "PBE0": 1065.7, "ωB97M-V": 1066.8, "Hartree–Fock": 1072.2, "MP2": 1066.9, "CCSD(T)": 1067.7, "ZBL": 1030.0, "Kr–C": 1022.9, "Molière": 1109.7}, {"distance_Å": 0.45, "r²SCAN": 794.5, "LDA": 789.0, "PBE0": 794.3, "ωB97M-V": 795.5, "Hartree–Fock": 800.7, "MP2": 795.7, "CCSD(T)": 796.4, "ZBL": 750.8, "Kr–C": 746.6, "Molière": 840.1}, {"distance_Å": 0.5, "r²SCAN": 600.3, "LDA": 595.1, "PBE0": 600.1, "ωB97M-V": 601.0, "Hartree–Fock": 605.5, "MP2": 600.6, "CCSD(T)": 601.4, "ZBL": 559.0, "Kr–C": 555.7, "Molière": 647.6}, {"distance_Å": 0.6, "r²SCAN": 350.3, "LDA": 346.0, "PBE0": 350.1, "ωB97M-V": 351.1, "Hartree–Fock": 355.1, "MP2": 350.7, "CCSD(T)": 351.6, "ZBL": 326.0, "Kr–C": 322.9, "Molière": 400.0}, {"distance_Å": 0.7, "r²SCAN": 212.4, "LDA": 209.1, "PBE0": 212.4, "ωB97M-V": 213.3, "Hartree–Fock": 216.8, "MP2": 212.9, "CCSD(T)": 213.6, "ZBL": 200.2, "Kr–C": 197.2, "Molière": 255.9}, {"distance_Å": 0.8, "r²SCAN": 135.1, "LDA": 132.4, "PBE0": 135.1, "ωB97M-V": 135.8, "Hartree–Fock": 138.8, "MP2": 135.3, "CCSD(T)": 136.1, "ZBL": 127.8, "Kr–C": 125.2, "Molière": 167.6}, {"distance_Å": 0.9, "r²SCAN": 89.17, "LDA": 86.85, "PBE0": 89.19, "ωB97M-V": 89.8, "Hartree–Fock": 92.4, "MP2": 89.12, "CCSD(T)": 89.85, "ZBL": 83.98, "Kr–C": 81.85, "Molière": 111.6}, {"distance_Å": 1.0, "r²SCAN": 59.6, "LDA": 57.32, "PBE0": 59.6, "ωB97M-V": 59.87, "Hartree–Fock": 62.42, "MP2": 58.97, "CCSD(T)": 59.82, "ZBL": 56.53, "Kr–C": 54.78, "Molière": 75.33}, {"distance_Å": 1.1, "r²SCAN": 39.09, "LDA": 36.84, "PBE0": 38.86, "ωB97M-V": 39.04, "Hartree–Fock": 41.86, "MP2": 38.21, "CCSD(T)": 39.02, "ZBL": 38.81, "Kr–C": 37.33, "Molière": 51.36}, {"distance_Å": 1.2, "r²SCAN": 24.63, "LDA": 22.64, "PBE0": 24.42, "ωB97M-V": 24.53, "Hartree–Fock": 27.15, "MP2": 23.8, "CCSD(T)": 24.54, "ZBL": 27.1, "Kr–C": 25.81, "Molière": 35.31}, {"distance_Å": 1.3, "r²SCAN": 14.66, "LDA": 12.92, "PBE0": 14.49, "ωB97M-V": 14.56, "Hartree–Fock": 16.94, "MP2": 13.92, "CCSD(T)": 14.58, "ZBL": 19.22, "Kr–C": 18.05, "Molière": 24.45}, {"distance_Å": 1.4, "r²SCAN": 7.899, "LDA": 6.388, "PBE0": 7.77, "ωB97M-V": 7.819, "Hartree–Fock": 9.984, "MP2": 7.263, "CCSD(T)": 7.846, "ZBL": 13.82, "Kr–C": 12.73, "Molière": 17.03}, {"distance_Å": 1.5, "r²SCAN": 3.401, "LDA": 2.074, "PBE0": 3.306, "ωB97M-V": 3.348, "Hartree–Fock": 5.329, "MP2": 2.864, "CCSD(T)": 3.372, "ZBL": 10.06, "Kr–C": 9.053, "Molière": 11.92}, {"distance_Å": 1.6, "r²SCAN": 0.459, "LDA": -0.722, "PBE0": 0.393, "ωB97M-V": 0.437, "Hartree–Fock": 2.268, "MP2": 0.018, "CCSD(T)": 0.457, "ZBL": 7.415, "Kr–C": 6.476, "Molière": 8.383}, {"distance_Å": 1.8, "r²SCAN": -2.588, "LDA": -3.572, "PBE0": -2.613, "ωB97M-V": -2.548, "Hartree–Fock": -0.929, "MP2": -2.853, "CCSD(T)": -2.533, "ZBL": 4.156, "Kr–C": 3.361, "Molière": 4.193}, {"distance_Å": 2.0, "r²SCAN": -3.628, "LDA": -4.498, "PBE0": -3.622, "ωB97M-V": -3.535, "Hartree–Fock": -2.039, "MP2": -3.747, "CCSD(T)": -3.516, "ZBL": 2.419, "Kr–C": 1.771, "Molière": 2.123}], "closest_approach": {"about": "The turning point of a head-on collision with that energy in the centre-of-mass frame, by interpolating each method's energies.", "values": [{"energy_eV": 1, "distance_Å": {"r²SCAN": 1.577, "LDA": 1.533, "PBE0": 1.575, "ωB97M-V": 1.576, "Hartree–Fock": 1.658, "MP2": 1.56, "CCSD(T)": 1.577, "ZBL": 2.354, "Kr–C": 2.181, "Molière": 2.225}, "formulas'_errors_in_%_of_r²SCAN's_distance": {"ZBL": 49.2, "Kr–C": 38.3, "Molière": 41.0}, "of_the_methods_but_Hartree–Fock": {"spread_in_%_of_r²SCAN's_distance": 2.8, "against_ZBL": "all stop the atoms closer together"}}, {"energy_eV": 3, "distance_Å": {"r²SCAN": 1.511, "LDA": 1.475, "PBE0": 1.509, "ωB97M-V": 1.51, "Hartree–Fock": 1.572, "MP2": 1.496, "CCSD(T)": 1.511, "ZBL": 1.919, "Kr–C": 1.835, "Molière": 1.898}, "formulas'_errors_in_%_of_r²SCAN's_distance": {"ZBL": 27.0, "Kr–C": 21.4, "Molière": 25.6}, "of_the_methods_but_Hartree–Fock": {"spread_in_%_of_r²SCAN's_distance": 2.4, "against_ZBL": "all stop the atoms closer together"}}, {"energy_eV": 10, "distance_Å": {"r²SCAN": 1.364, "LDA": 1.34, "PBE0": 1.362, "ωB97M-V": 1.363, "Hartree–Fock": 1.4, "MP2": 1.354, "CCSD(T)": 1.363, "ZBL": 1.502, "Kr–C": 1.471, "Molière": 1.55}, "formulas'_errors_in_%_of_r²SCAN's_distance": {"ZBL": 10.1, "Kr–C": 7.8, "Molière": 13.6}, "of_the_methods_but_Hartree–Fock": {"spread_in_%_of_r²SCAN's_distance": 1.8, "against_ZBL": "all stop the atoms closer together"}}, {"energy_eV": 30, "distance_Å": {"r²SCAN": 1.159, "LDA": 1.144, "PBE0": 1.157, "ωB97M-V": 1.158, "Hartree–Fock": 1.178, "MP2": 1.152, "CCSD(T)": 1.158, "ZBL": 1.171, "Kr–C": 1.159, "Molière": 1.244}, "formulas'_errors_in_%_of_r²SCAN's_distance": {"ZBL": 1.1, "Kr–C": 0.0, "Molière": 7.4}, "of_the_methods_but_Hartree–Fock": {"spread_in_%_of_r²SCAN's_distance": 1.3, "against_ZBL": "all stop the atoms closer together"}}, {"energy_eV": 100, "distance_Å": {"r²SCAN": 0.872, "LDA": 0.866, "PBE0": 0.872, "ωB97M-V": 0.874, "Hartree–Fock": 0.88, "MP2": 0.872, "CCSD(T)": 0.874, "ZBL": 0.858, "Kr–C": 0.852, "Molière": 0.928}, "formulas'_errors_in_%_of_r²SCAN's_distance": {"ZBL": -1.6, "Kr–C": -2.3, "Molière": 6.4}, "of_the_methods_but_Hartree–Fock": {"spread_in_%_of_r²SCAN's_distance": 0.9, "against_ZBL": "all stop the atoms farther apart"}}, {"energy_eV": 300, "distance_Å": {"r²SCAN": 0.63, "LDA": 0.628, "PBE0": 0.63, "ωB97M-V": 0.631, "Hartree–Fock": 0.633, "MP2": 0.63, "CCSD(T)": 0.631, "ZBL": 0.616, "Kr–C": 0.614, "Molière": 0.664}, "formulas'_errors_in_%_of_r²SCAN's_distance": {"ZBL": -2.2, "Kr–C": -2.5, "Molière": 5.3}, "of_the_methods_but_Hartree–Fock": {"spread_in_%_of_r²SCAN's_distance": 0.5, "against_ZBL": "all stop the atoms farther apart"}}, {"energy_eV": 1000, "distance_Å": {"r²SCAN": 0.4106, "LDA": 0.4096, "PBE0": 0.4105, "ωB97M-V": 0.4107, "Hartree–Fock": 0.4116, "MP2": 0.4107, "CCSD(T)": 0.4108, "ZBL": 0.4045, "Kr–C": 0.4035, "Molière": 0.4183}, "formulas'_errors_in_%_of_r²SCAN's_distance": {"ZBL": -1.5, "Kr–C": -1.7, "Molière": 1.9}, "of_the_methods_but_Hartree–Fock": {"spread_in_%_of_r²SCAN's_distance": 0.3, "against_ZBL": "all stop the atoms farther apart"}}, {"energy_eV": 3000, "distance_Å": {"r²SCAN": 0.2577, "LDA": 0.2574, "PBE0": 0.2576, "ωB97M-V": 0.2577, "Hartree–Fock": 0.258, "MP2": 0.2577, "CCSD(T)": 0.2578, "ZBL": 0.2571, "Kr–C": 0.2546, "Molière": 0.2531}, "formulas'_errors_in_%_of_r²SCAN's_distance": {"ZBL": -0.2, "Kr–C": -1.2, "Molière": -1.8}, "of_the_methods_but_Hartree–Fock": {"spread_in_%_of_r²SCAN's_distance": 0.2, "against_ZBL": "all stop the atoms farther apart"}}]}, "momentum_transfer_cross_section": {"about": "The classical scattering integral of 1 − cos θ over the impact area, at that energy in the centre-of-mass frame, by our own quadrature. A calculated curve counts only where it's positive, so the pair's attraction is left out. The nuclear stopping is the energy that the moving atom loses to one at rest, integrated over the impact area, and so is that area times half its loss in a head-on collision. It's for the elements' mean masses, and leaves out electronic stopping.", "values": [{"energy_eV": 100, "area_Å²": {"r²SCAN": 2.95, "LDA": 2.9, "PBE0": 2.95, "ωB97M-V": 2.96, "Hartree–Fock": 3.02, "MP2": 2.94, "CCSD(T)": 2.96, "ZBL": 2.82, "Kr–C": 2.78, "Molière": 3.28}, "formulas'_errors_in_%_of_r²SCAN's_area": {"ZBL": -4.5, "Kr–C": -5.8, "Molière": 10.9}, "nuclear_stopping": {"B on I": {"energy_in_the_laboratory_eV": 109, "eV_Å²": {"r²SCAN": 46.4, "ZBL": 44.3}}, "I on B": {"energy_in_the_laboratory_eV": 1274, "eV_Å²": {"r²SCAN": 545.0, "ZBL": 520.0}}}}, {"energy_eV": 300, "area_Å²": {"r²SCAN": 1.59, "LDA": 1.58, "PBE0": 1.59, "ωB97M-V": 1.6, "Hartree–Fock": 1.61, "MP2": 1.6, "CCSD(T)": 1.6, "ZBL": 1.52, "Kr–C": 1.5, "Molière": 1.78}, "formulas'_errors_in_%_of_r²SCAN's_area": {"ZBL": -4.8, "Kr–C": -5.6, "Molière": 11.7}, "nuclear_stopping": {"B on I": {"energy_in_the_laboratory_eV": 326, "eV_Å²": {"r²SCAN": 75.0, "ZBL": 71.4}}, "I on B": {"energy_in_the_laboratory_eV": 3822, "eV_Å²": {"r²SCAN": 881.0, "ZBL": 839.0}}}}, {"energy_eV": 1000, "area_Å²": {"r²SCAN": 0.724, "LDA": 0.72, "PBE0": 0.724, "ωB97M-V": 0.725, "Hartree–Fock": 0.729, "MP2": 0.725, "CCSD(T)": 0.726, "ZBL": 0.689, "Kr–C": 0.686, "Molière": 0.771}, "formulas'_errors_in_%_of_r²SCAN's_area": {"ZBL": -4.8, "Kr–C": -5.2, "Molière": 6.4}, "nuclear_stopping": {"B on I": {"energy_in_the_laboratory_eV": 1085, "eV_Å²": {"r²SCAN": 114.0, "ZBL": 108.0}}, "I on B": {"energy_in_the_laboratory_eV": 12740, "eV_Å²": {"r²SCAN": 1330.0, "ZBL": 1270.0}}}}, {"energy_eV": 3000, "area_Å²": {"r²SCAN": 0.302, "LDA": 0.301, "PBE0": 0.302, "ωB97M-V": 0.303, "Hartree–Fock": 0.303, "MP2": 0.303, "CCSD(T)": 0.303, "ZBL": 0.298, "Kr–C": 0.295, "Molière": 0.305}, "formulas'_errors_in_%_of_r²SCAN's_area": {"ZBL": -1.4, "Kr–C": -2.5, "Molière": 0.7}, "nuclear_stopping": {"B on I": {"energy_in_the_laboratory_eV": 3256, "eV_Å²": {"r²SCAN": 142.0, "ZBL": 140.0}}, "I on B": {"energy_in_the_laboratory_eV": 38219, "eV_Å²": {"r²SCAN": 1670.0, "ZBL": 1650.0}}}}]}, "electronic_states": {"about": "In r²SCAN. The screening is the energy as a share of the bare nuclei's repulsion. The spin is the excess of electrons with one spin over those with the other, or 2S. Where S² is well over S(S + 1), the determinant mixes several spin states, and its spin needn't be the true ground state's. Other methods' spins are given where their lowest configuration's differs. A dipole is positive if the second atom's end is. The next configuration's energy is over the lowest's, and is given only where one that was run lies within 1 eV. It has to differ in its numbers of σ, π, δ or φ electrons, or of doubly filled orbitals.", "values": [{"distance_Å": 0.15, "screening": 0.344, "electrons": "24 σ, 26 π, 8 δ", "spin": 2, "S²": 2.0, "highest_filled_level_eV": -0.84, "dipole_D": -3.17, "next_configuration_eV": 0.63, "starts_tried": 14}, {"distance_Å": 0.2, "screening": 0.269, "electrons": "24 σ, 26 π, 8 δ", "spin": 2, "S²": 2.01, "highest_filled_level_eV": -2.2, "dipole_D": -2.12, "starts_tried": 11}, {"distance_Å": 0.25, "screening": 0.21, "electrons": "24 σ, 26 π, 8 δ", "spin": 2, "S²": 2.01, "highest_filled_level_eV": -3.07, "dipole_D": -2.05, "starts_tried": 11}, {"distance_Å": 0.3, "screening": 0.166, "electrons": "24 σ, 26 π, 8 δ", "spin": 2, "S²": 2.01, "highest_filled_level_eV": -2.8, "dipole_D": -2.4, "starts_tried": 11}, {"distance_Å": 0.35, "screening": 0.135, "electrons": "24 σ, 26 π, 8 δ", "spin": 2, "S²": 2.01, "highest_filled_level_eV": -1.74, "dipole_D": -3.32, "starts_tried": 16}, {"distance_Å": 0.4, "screening": 0.112, "electrons": "25 σ, 25 π, 8 δ", "spin": 2, "S²": 2.0, "highest_filled_level_eV": -2.76, "dipole_D": 3.23, "next_configuration_eV": 0.71, "starts_tried": 17}, {"distance_Å": 0.45, "screening": 0.0937, "electrons": "25 σ, 25 π, 8 δ", "spin": 2, "S²": 2.0, "highest_filled_level_eV": -2.11, "dipole_D": 2.94, "spin_in_other_methods": {"Hartree–Fock": 0}, "starts_tried": 15}, {"distance_Å": 0.5, "screening": 0.0787, "electrons": "25 σ, 25 π, 8 δ", "spin": 2, "S²": 2.0, "highest_filled_level_eV": -1.31, "dipole_D": 3.26, "spin_in_other_methods": {"PBE0": 0, "ωB97M-V": 0, "Hartree–Fock": 0, "MP2": 0, "CCSD(T)": 0}, "next_configuration_eV": 0.31, "starts_tried": 16}, {"distance_Å": 0.6, "screening": 0.0551, "electrons": "25 σ, 25 π, 8 δ", "spin": 2, "S²": 2.0, "highest_filled_level_eV": -2.3, "dipole_D": 1.83, "next_configuration_eV": 0.44, "starts_tried": 15}, {"distance_Å": 0.7, "screening": 0.039, "electrons": "24 σ, 26 π, 8 δ", "spin": 2, "S²": 2.01, "highest_filled_level_eV": -1.98, "dipole_D": -2.33, "next_configuration_eV": 0.38, "starts_tried": 16}, {"distance_Å": 0.8, "screening": 0.0283, "electrons": "24 σ, 26 π, 8 δ", "spin": 2, "S²": 2.01, "highest_filled_level_eV": -2.32, "dipole_D": -1.76, "next_configuration_eV": 0.19, "starts_tried": 15}, {"distance_Å": 0.9, "screening": 0.021, "electrons": "25 σ, 25 π, 8 δ", "spin": 2, "S²": 2.01, "highest_filled_level_eV": -2.74, "dipole_D": 0.14, "next_configuration_eV": 0.52, "starts_tried": 13}, {"distance_Å": 1.0, "screening": 0.0156, "electrons": "25 σ, 25 π, 8 δ", "spin": 2, "S²": 2.01, "highest_filled_level_eV": -2.69, "dipole_D": 0.55, "spin_in_other_methods": {"LDA": 0, "PBE0": 0, "ωB97M-V": 0, "MP2": 0, "CCSD(T)": 0}, "next_configuration_eV": 0.22, "starts_tried": 12}, {"distance_Å": 1.1, "screening": 0.0113, "electrons": "26 σ, 24 π, 8 δ", "spin": 0, "S²": 0.0, "highest_filled_level_eV": -3.43, "dipole_D": 4.31, "spin_in_other_methods": {"Hartree–Fock": 2}, "next_configuration_eV": 0.29, "starts_tried": 10}, {"distance_Å": 1.2, "screening": 0.00775, "electrons": "26 σ, 24 π, 8 δ", "spin": 0, "S²": 0.0, "highest_filled_level_eV": -3.74, "dipole_D": 4.92, "next_configuration_eV": 0.6, "starts_tried": 8}, {"distance_Å": 1.3, "screening": 0.00499, "electrons": "26 σ, 24 π, 8 δ", "spin": 0, "S²": 0.0, "highest_filled_level_eV": -3.98, "dipole_D": 5.14, "next_configuration_eV": 0.76, "starts_tried": 8}, {"distance_Å": 1.4, "screening": 0.0029, "electrons": "26 σ, 24 π, 8 δ", "spin": 0, "S²": 0.0, "highest_filled_level_eV": -4.19, "dipole_D": 5.13, "next_configuration_eV": 0.84, "starts_tried": 7}, {"distance_Å": 1.5, "screening": 0.00134, "electrons": "26 σ, 24 π, 8 δ", "spin": 0, "S²": 0.0, "highest_filled_level_eV": -4.41, "dipole_D": 4.93, "next_configuration_eV": 0.89, "starts_tried": 7}, {"distance_Å": 1.6, "screening": 0.000193, "electrons": "26 σ, 24 π, 8 δ", "spin": 0, "S²": 0.0, "highest_filled_level_eV": -4.66, "dipole_D": 4.59, "next_configuration_eV": 0.96, "starts_tried": 7}, {"distance_Å": 1.8, "screening": -0.00122, "electrons": "26 σ, 24 π, 8 δ", "spin": 0, "S²": 0.0, "highest_filled_level_eV": -5.27, "dipole_D": 3.58, "starts_tried": 7}, {"distance_Å": 2.0, "screening": -0.0019, "electrons": "26 σ, 24 π, 8 δ", "spin": 0, "S²": 0.0, "highest_filled_level_eV": -5.93, "dipole_D": 2.34, "starts_tried": 7}]}, "convergence_with_the_basis": [{"distance_Å": 0.25, "r²SCAN_eV": {"double_zeta": 3214.6, "triple_zeta": 3207.5, "quadruple_zeta": 3206.2}, "triple_over_quadruple_in_%": 0.0}, {"distance_Å": 0.6, "r²SCAN_eV": {"double_zeta": 353.5, "triple_zeta": 350.3, "quadruple_zeta": 349.9}, "triple_over_quadruple_in_%": 0.1}, {"distance_Å": 1.2, "r²SCAN_eV": {"double_zeta": 25.09, "triple_zeta": 24.63, "quadruple_zeta": 24.57}, "triple_over_quadruple_in_%": 0.3}, {"distance_Å": 1.5, "r²SCAN_eV": {"double_zeta": 3.634, "triple_zeta": 3.401, "quadruple_zeta": 3.383}, "triple_over_quadruple_in_%": 0.5}], "against_VASP": {"about": "How close VASP's PAW files can come. These are other runs than those above: r²SCAN without spin and with Fermi smearing of 0.3 eV, for the pair and its atoms, so that both codes treat spin and occupations alike. The values are free energies. VASP had its PBE-made files, a cubic box of 11 Å and the stated cutoff. Its error is against PySCF with all electrons, and includes those of its frozen cores, its overlapping spheres, its cutoff and its box, and that of PySCF's basis. The box's reached 3.5% in tests with Cs, at 3 eV. VASP's error is given as a percentage only where the all-electron repulsion is over 3 eV. A null is a run that didn't converge or finish, as VASP's may not where its spheres overlap far.", "values": [{"distance_Å": 0.7, "all_electrons_eV": 212.7, "VASP_eV": {"B and I at 400 eV": 148.3, "B_h_GW and I_sv_GW at 900 eV": 171.2}, "error_in_%": {"B and I at 400 eV": -30.3, "B_h_GW and I_sv_GW at 900 eV": -19.5}}, {"distance_Å": 0.8, "all_electrons_eV": 135.4, "VASP_eV": {"B and I at 400 eV": 109.7, "B_h_GW and I_sv_GW at 900 eV": 117.1}, "error_in_%": {"B and I at 400 eV": -19.0, "B_h_GW and I_sv_GW at 900 eV": -13.5}}, {"distance_Å": 0.9, "all_electrons_eV": 89.53, "VASP_eV": {"B and I at 400 eV": 79.87, "B_h_GW and I_sv_GW at 900 eV": 82.7}, "error_in_%": {"B and I at 400 eV": -10.8, "B_h_GW and I_sv_GW at 900 eV": -7.6}}, {"distance_Å": 1.0, "all_electrons_eV": 59.83, "VASP_eV": {"B and I at 400 eV": 56.48, "B_h_GW and I_sv_GW at 900 eV": 58.06}, "error_in_%": {"B and I at 400 eV": -5.6, "B_h_GW and I_sv_GW at 900 eV": -3.0}}, {"distance_Å": 1.1, "all_electrons_eV": 39.29, "VASP_eV": {"B and I at 400 eV": 38.38, "B_h_GW and I_sv_GW at 900 eV": 39.07}, "error_in_%": {"B and I at 400 eV": -2.3, "B_h_GW and I_sv_GW at 900 eV": -0.6}}, {"distance_Å": 1.2, "all_electrons_eV": 24.9, "VASP_eV": {"B and I at 400 eV": 24.8, "B_h_GW and I_sv_GW at 900 eV": 24.9}, "error_in_%": {"B and I at 400 eV": -0.4, "B_h_GW and I_sv_GW at 900 eV": 0.0}}, {"distance_Å": 1.3, "all_electrons_eV": 14.95, "VASP_eV": {"B and I at 400 eV": 15.02, "B_h_GW and I_sv_GW at 900 eV": 14.94}, "error_in_%": {"B and I at 400 eV": 0.5, "B_h_GW and I_sv_GW at 900 eV": -0.1}}, {"distance_Å": 1.4, "all_electrons_eV": 8.2, "VASP_eV": {"B and I at 400 eV": 8.264, "B_h_GW and I_sv_GW at 900 eV": 8.179}, "error_in_%": {"B and I at 400 eV": 0.8, "B_h_GW and I_sv_GW at 900 eV": -0.3}}, {"distance_Å": 1.5, "all_electrons_eV": 3.711, "VASP_eV": {"B and I at 400 eV": 3.744, "B_h_GW and I_sv_GW at 900 eV": 3.689}, "error_in_%": {"B and I at 400 eV": 0.9, "B_h_GW and I_sv_GW at 900 eV": -0.6}}, {"distance_Å": 1.6, "all_electrons_eV": 0.779, "VASP_eV": {"B and I at 400 eV": 0.791, "B_h_GW and I_sv_GW at 900 eV": 0.76}}, {"distance_Å": 1.8, "all_electrons_eV": -2.253, "VASP_eV": {"B and I at 400 eV": -2.264, "B_h_GW and I_sv_GW at 900 eV": -2.265}}]}, "notes_on_the_results": {"doubts": ["At 0.15 Å the outermost electron's level is bound by under 1 eV, if at all, so the basis may hold it too tightly."]}, "run_times": ["a free atom's levels in PySCF, in r²SCAN and then Hartree–Fock, to choose its frozen core, 2 runs (1 atoms): 2 to 10 s each on 16 vCPUs (AMD EPYC).", "all-electron runs of a free atom in PySCF: a search of its configurations in r²SCAN, and then LDA, PBE0, ωB97M-V, Hartree–Fock, MP2 and CCSD(T), 2 runs (1 atoms): 6 to 36 s each on 16 vCPUs (AMD EPYC, Intel Xeon).", "all-electron runs of the pair at each distance in PySCF: a search of its configurations in r²SCAN, and then LDA, PBE0, ωB97M-V, Hartree–Fock, MP2 and CCSD(T) (2 atoms): 2,536 s on 32 vCPUs (Intel Xeon).", "a search of the pair's configurations, in all-electron Hartree–Fock in PySCF (2 atoms): 285 s on 16 vCPUs (AMD EPYC).", "all-electron r²SCAN single points without spin in PySCF, of the pair and its atoms (2 atoms): 53 s on 16 vCPUs (AMD EPYC)."]}